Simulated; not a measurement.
{"series": "Ti(CH3CH(CH3)O)3* → Ti(CH3CH(CH3)O)2* + CH3CH(CH3)O*, on the clean faces of conductors", "what_changes": "the face", "about": "These values are gathered from the members' own records, and the series may have further members that aren't given here. A pair of members is compared in the methods that have both. The methods disagree on it if two put it in opposite orders, each by more than any stated margin, and it's otherwise too close to tell if one is within that margin. Signs are counted likewise. A percentage is null where the mean size is within the margin. Agreement between methods doesn't show that they're right.", "quantities": [{"quantity": "the reaction's energy, in eV", "methods_and_checks": ["Plane-wave PAW DFT. rev-vdW-DF2 made the structures and vibrations, from starts that learned potentials proposed, and r²SCAN+rVV10, optB88-vdW and RPBE are single points on those structures. optB88-vdW is close kin to rev-vdW-DF2, so their agreement shows little, and RPBE has no dispersion, so it binds large fragments too weakly. A star marks what is adsorbed. Each fragment is alone in its cell on a clean face, where a film that grows is crowded and rough. Energies are electronic, with no zero-point energy unless they say so. Against 9 binding energies of H, O and small molecules on Ru, Rh and Ir, derived from measurements, the mean absolute error was 0.33 eV (29% of the mean size) in rev-vdW-DF2, 0.49 (43%) in r²SCAN+rVV10, 0.33 (29%) in optB88-vdW and 0.29 (25%) in RPBE. In rev-vdW-DF2, all of them were too strong. RPBE's error is mostly that of NH₃ and two alkanes, which it binds too weakly or not at all. In rev-vdW-DF2, 7 differences between them of over 0.2 eV (0.61 on average) were 25% off, and 100% had the right sign. So rev-vdW-DF2 missed our pass mark (0.2 eV and 25%, with differences under 50% off and 85% right in sign). Trends between faces are barely tested. No measured case had a halogen, a precursor or a large ligand, or was on Mo or a compound. In all 26 whole reactions that were checked against tabulated enthalpies (of metal halides, carbonyls and RuO₄), all four methods put the way from the gaseous precursor to the film too far uphill, by a mean 1.6 to 1.9 eV a molecule (47% to 57% of the mean size). Their spread doesn't show this error, and how it's shared among the steps is unknown."], "members": [{"member": "Al₃Ti(110)", "note": "Ti(CH3CH(CH3)O)2* has a moment in r²SCAN+rVV10 that differs from rev-vdW-DF2's by over 2 μB, so that energy may include the slab's own magnetism.", "rev-vdW-DF2": 0.5, "r²SCAN+rVV10": 0.41, "optB88-vdW": 0.51, "RPBE": 0.39}, {"member": "C49-TiSi₂(021)", "note": "Ti(CH3CH(CH3)O)2* moves an atom of the slab by 1.24 Å, so it doesn't simply lie on the face as that was cut.", "rev-vdW-DF2": -0.58, "r²SCAN+rVV10": -0.56, "optB88-vdW": -0.6, "RPBE": -0.32}, {"member": "C54-TiSi₂(111)", "rev-vdW-DF2": 0.46, "r²SCAN+rVV10": 0.43, "optB88-vdW": 0.51, "RPBE": 0.65}, {"member": "C54-TiSi₂(131)", "rev-vdW-DF2": 0.25, "r²SCAN+rVV10": 0.28, "optB88-vdW": 0.28, "RPBE": 0.24}, {"member": "TiN(100)", "rev-vdW-DF2": 0.85, "r²SCAN+rVV10": 0.7, "optB88-vdW": 0.82, "RPBE": 0.86}, {"member": "Ti₅Si₃(0001)", "note": "Ti(CH3CH(CH3)O)3* has no spin in r²SCAN+rVV10, which would make the slab a stronger magnet. Its energy includes rev-vdW-DF2's change with spin less the clean slab's, of 0.00 eV. Ti(CH3CH(CH3)O)3* had the program's warning on its electronic state: unconfirmed state. Ti(CH3CH(CH3)O)2* has no spin in r²SCAN+rVV10, which would make the slab a stronger magnet. Its energy includes rev-vdW-DF2's change with spin less the clean slab's, of -0.02 eV. Ti(CH3CH(CH3)O)2* had the program's warning on its electronic state: unconfirmed state. CH3CH(CH3)O* has no spin in r²SCAN+rVV10, which would make the slab a stronger magnet. Its energy includes rev-vdW-DF2's change with spin less the clean slab's, of -0.03 eV. CH3CH(CH3)O* had the program's warning on its electronic state: unconfirmed state.", "rev-vdW-DF2": -0.69, "r²SCAN+rVV10": -0.7, "optB88-vdW": -0.58, "RPBE": -0.55}, {"member": "γ-TiAl(110)", "note": "Ti(CH3CH(CH3)O)2* has a moment, but r²SCAN+rVV10 would make the whole slab a magnet. So that method ran without spin, and its energy includes rev-vdW-DF2's change with spin, of -0.01 eV. Ti(CH3CH(CH3)O)2* has a moment in RPBE that differs from rev-vdW-DF2's by over 2 μB, so that energy may include the slab's own magnetism.", "rev-vdW-DF2": 0.49, "r²SCAN+rVV10": 0.53, "optB88-vdW": 0.5, "RPBE": 0.47}], "agreement": {"margin": 0.05, "all methods but RPBE": {"on_each_member's_sign": {"agree": 7, "disagree": 0}, "on_each_pair's_order": {"agree": 17, "disagree": 0, "too_close_to_tell": 4}}, "all methods": {"on_each_member's_sign": {"agree": 7, "disagree": 0}, "on_each_pair's_order": {"agree": 17, "disagree": 1, "too_close_to_tell": 3}}, "r²SCAN+rVV10 against rev-vdW-DF2": {"on_each_member's_sign": {"agree": 7, "disagree": 0}, "on_each_pair's_order": {"agree": 18, "disagree": 0, "too_close_to_tell": 3}, "mean_difference": -0.0271, "mean_absolute_difference_as_percent_of_the_mean_size": 9.7, "mean_absolute_difference_in_changes_between_members_as_percent_of_their_mean_size": 12.3}, "optB88-vdW against rev-vdW-DF2": {"on_each_member's_sign": {"agree": 7, "disagree": 0}, "on_each_pair's_order": {"agree": 17, "disagree": 0, "too_close_to_tell": 4}, "mean_difference": 0.0229, "mean_absolute_difference_as_percent_of_the_mean_size": 6.8, "mean_absolute_difference_in_changes_between_members_as_percent_of_their_mean_size": 8.3}, "RPBE against rev-vdW-DF2": {"on_each_member's_sign": {"agree": 7, "disagree": 0}, "on_each_pair's_order": {"agree": 18, "disagree": 0, "too_close_to_tell": 3}, "mean_difference": 0.0657, "mean_absolute_difference_as_percent_of_the_mean_size": 19.4, "mean_absolute_difference_in_changes_between_members_as_percent_of_their_mean_size": 23.9}}}, {"quantity": "the barrier, as the rise from the reactants to the highest of them, the top and the products, in eV", "methods_and_checks": ["Plane-wave PAW DFT. rev-vdW-DF2 made the structures and vibrations, from starts that learned potentials proposed, and r²SCAN+rVV10, optB88-vdW and RPBE are single points on those structures. optB88-vdW is close kin to rev-vdW-DF2, so their agreement shows little, and RPBE has no dispersion, so it binds large fragments too weakly. A star marks what is adsorbed. Each fragment is alone in its cell on a clean face, where a film that grows is crowded and rough. Energies are electronic, with no zero-point energy unless they say so. Against 15 barriers of small molecules on Ru, Rh, Ir and NiAl, derived from measurements (three are those of functionals that match molecular beams, one of them RPBE), the mean absolute error was 0.41 eV (46% of the mean size) in rev-vdW-DF2, 0.50 (55%) in r²SCAN+rVV10, 0.35 (39%) in optB88-vdW and 0.16 (18%) in RPBE. On average rev-vdW-DF2 put the 7 from the gas 0.56 eV (77%) too low, the 5 splittings on the surface 0.29 eV (31%) too low and the 3 recombinations 0.28 eV (22%) too high. In rev-vdW-DF2, 29 differences between them of over 0.2 eV (0.87 on average) were 58% off, and 86% had the right sign. So rev-vdW-DF2 missed our pass mark (0.2 eV and 25%, with differences under 50% off and 85% right in sign). RPBE met it. Trends between faces are barely tested. No measured case had a halogen, a precursor or a large ligand, or was on Mo or a silicide. In all 26 whole reactions that were checked against tabulated enthalpies (of metal halides, carbonyls and RuO₄), all four methods put the way from the gaseous precursor to the film too far uphill, by a mean 1.6 to 1.9 eV a molecule (47% to 57% of the mean size). Their spread doesn't show this error, and how it's shared among the steps is unknown."], "members": [{"member": "Al₃Ti(110)", "note": "Ti(CH3CH(CH3)O)2* has a moment in r²SCAN+rVV10 that differs from rev-vdW-DF2's by over 2 μB, so that energy may include the slab's own magnetism. The top has a moment in r²SCAN+rVV10 that differs from rev-vdW-DF2's by over 2 μB, so that energy may include the slab's own magnetism.", "rev-vdW-DF2": 0.96, "r²SCAN+rVV10": 0.92, "optB88-vdW": 0.93, "RPBE": 1.03}, {"member": "C49-TiSi₂(021)", "note": "Ti(CH3CH(CH3)O)2* moves an atom of the slab by 1.24 Å, so it doesn't simply lie on the face as that was cut.", "rev-vdW-DF2": 0.46, "r²SCAN+rVV10": 0.49, "optB88-vdW": 0.43, "RPBE": 0.29}, {"member": "C54-TiSi₂(111)", "note": "In DFT a rough band between a minimum of the reactants and one of the products showed no saddle above both, so the top is the highest minimum on it.", "rev-vdW-DF2": 0.89, "r²SCAN+rVV10": 0.95, "optB88-vdW": 0.9, "RPBE": 1.28}, {"member": "C54-TiSi₂(131)", "rev-vdW-DF2": 1.35, "r²SCAN+rVV10": 1.45, "optB88-vdW": 1.35, "RPBE": 1.44}, {"member": "TiN(100)", "rev-vdW-DF2": 1.41, "r²SCAN+rVV10": 1.27, "optB88-vdW": 1.32, "RPBE": 1.92}, {"member": "Ti₅Si₃(0001)", "note": "Ti(CH3CH(CH3)O)3* has no spin in r²SCAN+rVV10, which would make the slab a stronger magnet. Its energy includes rev-vdW-DF2's change with spin less the clean slab's, of 0.00 eV. Ti(CH3CH(CH3)O)3* had the program's warning on its electronic state: unconfirmed state. Ti(CH3CH(CH3)O)2* has no spin in r²SCAN+rVV10, which would make the slab a stronger magnet. Its energy includes rev-vdW-DF2's change with spin less the clean slab's, of -0.02 eV. Ti(CH3CH(CH3)O)2* had the program's warning on its electronic state: unconfirmed state. CH3CH(CH3)O* has no spin in r²SCAN+rVV10, which would make the slab a stronger magnet. Its energy includes rev-vdW-DF2's change with spin less the clean slab's, of -0.03 eV. CH3CH(CH3)O* had the program's warning on its electronic state: unconfirmed state. The top has no spin in r²SCAN+rVV10, which would make the slab a stronger magnet. Its energy includes rev-vdW-DF2's change with spin less the clean slab's, of -0.02 eV. The top had the program's warning on its electronic state: changed order, unconfirmed state.", "rev-vdW-DF2": 0.58, "r²SCAN+rVV10": 0.66, "optB88-vdW": 0.62, "RPBE": 0.53}, {"member": "γ-TiAl(110)", "note": "Ti(CH3CH(CH3)O)2* has a moment, but r²SCAN+rVV10 would make the whole slab a magnet. So that method ran without spin, and its energy includes rev-vdW-DF2's change with spin, of -0.01 eV. Ti(CH3CH(CH3)O)2* has a moment in RPBE that differs from rev-vdW-DF2's by over 2 μB, so that energy may include the slab's own magnetism. The top has a moment, but r²SCAN+rVV10 would make the whole slab a magnet. So that method ran without spin, and its energy includes rev-vdW-DF2's change with spin, of -0.05 eV. The top has a moment in RPBE that differs from rev-vdW-DF2's by over 2 μB, so that energy may include the slab's own magnetism. The top had the program's warning on its electronic state: unconfirmed state.", "rev-vdW-DF2": 0.93, "r²SCAN+rVV10": 1.05, "optB88-vdW": 0.9, "RPBE": 0.94}], "agreement": {"margin": 0.05, "all methods but RPBE": {"on_each_member's_sign": {"agree": 7, "disagree": 0}, "on_each_pair's_order": {"agree": 17, "disagree": 1, "too_close_to_tell": 3}}, "all methods": {"on_each_member's_sign": {"agree": 7, "disagree": 0}, "on_each_pair's_order": {"agree": 17, "disagree": 4}}, "r²SCAN+rVV10 against rev-vdW-DF2": {"on_each_member's_sign": {"agree": 7, "disagree": 0}, "on_each_pair's_order": {"agree": 17, "disagree": 1, "too_close_to_tell": 3}, "mean_difference": 0.03, "mean_absolute_difference_as_percent_of_the_mean_size": 8.7, "mean_absolute_difference_in_changes_between_members_as_percent_of_their_mean_size": 24.9}, "optB88-vdW against rev-vdW-DF2": {"on_each_member's_sign": {"agree": 7, "disagree": 0}, "on_each_pair's_order": {"agree": 17, "disagree": 0, "too_close_to_tell": 4}, "mean_difference": -0.0186, "mean_absolute_difference_as_percent_of_the_mean_size": 3.5, "mean_absolute_difference_in_changes_between_members_as_percent_of_their_mean_size": 11.2}, "RPBE against rev-vdW-DF2": {"on_each_member's_sign": {"agree": 7, "disagree": 0}, "on_each_pair's_order": {"agree": 18, "disagree": 1, "too_close_to_tell": 2}, "mean_difference": 0.121, "mean_absolute_difference_as_percent_of_the_mean_size": 19.6, "mean_absolute_difference_in_changes_between_members_as_percent_of_their_mean_size": 67.3}}}]}